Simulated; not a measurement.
{"formula": "CsAuI3", "space_group": "I4/mmm", "property": "relaxed structure and ground state", "method": {"name": "r²SCAN+D3", "program": "dft", "in_general": "The crystal is relaxed with density functional theory in a plane-wave PAW code, using r²SCAN+D3, with spin. That is r²SCAN, a meta-GGA functional, with the D3(BJ) correction for dispersion forces. DFT starts from a learned potential's guess (PET-MAD or PET-OMat) where that lies near the starting structure, and from the starting structure too where the guess goes far. A few collinear magnetic orders are tried wherever a moment survives, and the relaxation keeps the starting symmetry unless such an order lowers it. All this is at 0 K, for perfectly ordered crystals, without zero-point energy, spin–orbit coupling or a Hubbard U. D3 adds an attraction between pairs of atoms, whose strength goes by their elements and their numbers of neighbours. It is used with Becke–Johnson damping and without its three-body term. D4 has one, but its pair terms differ too, since they depend on charges and have other fitted numbers. In the binding between layers, chains or molecules, that difference outweighed the triples in about half of 38 crystals that we compared. For some elements the pairs' strength can change abruptly with the number of neighbours, which put steps of up to 75 meV per atom in the energies of their measured crystals as we scaled the cells. Such steps turned up with Cr, Mn, Fe, Co, Ni, Ge, Mo, Tc, Ru, Pd, In, Sn, W, Re, Tl and Pb, though seldom with some of them.", "caveats": ["Spin–orbit coupling, which is left out, may narrow this gap. In our tests on 207 iodides, pooled over methods from PBE and r²SCAN to hybrids and G₀W₀, it took 0.2 eV off the gap in the median, and up to 0.5."]}, "structure": {"cell": {"a": 8.257, "c": 12.074}, "sites": [["Cs", "4d", 0, 0.5, 0.25], ["Au", "2a", 0, 0, 0], ["Au", "2b", 0, 0, 0.5], ["I", "4e", 0, 0, 0.2166], ["I", "8h", 0.2701, 0.2701, 0]], "relaxed_in": "r²SCAN+D3", "starting_structure": "a measured one from the Crystallography Open Database", "before_relaxation": {"space_group": "I4/mmm", "cell": {"a": 8.284, "c": 12.092}, "sites": [["Cs", "4d", 0, 0.5, 0.25], ["Au", "2a", 0, 0, 0], ["Au", "2b", 0, 0, 0.5], ["I", "4e", 0, 0, 0.2139], ["I", "8h", 0.2742, 0.2742, 0]]}}, "values": {"volume_Å3_per_atom": 41.16, "density_g_per_cm3": 5.73, "formation_energy_eV_per_atom": -0.819, "band_gap_eV": 0.62, "least_direct_gap_eV": 0.64, "magnetic_order": "none"}, "measured": ["Measured at 297 K: a = 8.284 Å and c = 12.092 Å (Matsushita et al., Acta Crystallographica C, 1997; COD 2006239). The relaxed volume is 0.8% smaller. In the measured cell, the relaxed fractional coordinates put every atom within 0.05 Å of its measured place."], "notes_on_the_results": {"notes": ["Relaxed CsAuI₃: space group I4/mmm, 10 atoms in the primitive cell, 41.16 Å³ per atom, 5.73 g/cm³", "Neighbours: Cs has 12 I (4 at 4.15 and 8 at 4.21 Å) [CsI₁₂ cuboctahedron]. Au1 has 6 I (2 at 2.62 and 4 at 3.15 Å, the nearest two 180° apart). Au2 has 6 I (4 at 2.68 and 2 at 3.42 Å) [AuI₄ square]. I1 has 2 Au at 2.62 and 3.42 Å (180° apart) and 4 Cs at 4.15 Å. I2 has 2 Au at 2.68 and 3.15 Å (180° apart) and 4 Cs at 4.21 Å.", "Formation energy: −0.819 eV per atom, from bcc Cs (space group Im-3m), fcc Au (space group Fm-3m) and solid I₂ (space group Cmce).", "Magnetism: no moments survive from a start with parallel spins.", "Band gap (r²SCAN+D3): 0.62 eV, indirect, from a point near k = (0.43, 0, 0.05) to a point near k = (0.49, 0, 0.01). At their nearest, the two edges' k-points lie 0.05 Å⁻¹ apart. The least direct gap is 0.64 eV, at a point near k = (0.46, 0, 0.04). Spin–orbit coupling, which is left out, may narrow this gap. In our tests on 207 iodides, pooled over methods from PBE and r²SCAN to hybrids and G₀W₀, it took 0.2 eV off the gap in the median, and up to 0.5. Here k is in the reciprocal axes of the conventional cell."]}, "run_times": {"this_calculation": ["r²SCAN+D3 single point, 2 runs (10 atoms): 15 s (128 k-points) and 19 s (3×3×3 k-mesh, spin-polarised) on 4 vCPUs.", "r²SCAN+D3 relaxation, 2 runs (10 atoms): 29 s (75 k-points, 4 steps) and 31 s (3×3×3 k-mesh, 6 steps) on 4 vCPUs (Intel Xeon).", "r²SCAN+D3 relaxation (10 atoms, 5×5×5 k-mesh, 2 steps): 7 s on 16 vCPUs (Intel Xeon).", "r²SCAN+D3 single point with band energies (10 atoms, 75 k-points, bands at 60 k-points): 7 s on 16 vCPUs (AMD EPYC).", "r²SCAN+D3 single point with band energies, 3 runs (10 atoms, 75 k-points): from 13 s (bands at 11 k-points) to 15 s (bands at 23 k-points) on 4 vCPUs (Intel Xeon), summing to 42 s.", "s-dftd3, D3 dispersion energies at several volumes (10 atoms): 1 s on 4 vCPUs (Intel Xeon).", "Together these used 13 vCPU-minutes."]}}